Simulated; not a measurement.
{"formula": "MoCoIr2", "space_group": "Cmcm", "property": "Mössbauer parameters", "of": {"nucleus": "193Ir"}, "method": {"name": "r²SCAN", "program": "dft", "known_error": "These runs use the DFT code's usual PAW data, as the ground state did."}, "notes": ["The hyperfine field rests on the calculated magnetic order, leaves out its orbital and dipolar parts, which can be as large, and isn't given as a value. It has hardly been tested at this nucleus, and may be several times off.", "Spin–orbit coupling is left out, which can move the gradients at and beside Ir. In our tests it moved some heavy elements' by next to nothing, and Bi's in Bi₂Se₃ by over half.", "The gradients are those of the magnetic state, whose order, uneven filling of the orbitals or slight distortion can give a site a gradient or an asymmetry that the structure's symmetry forbids.", "The remaining notes are on the crystal's structure and ground state.", "r²SCAN puts the magnetic metals Cr, Fe and Co too low in energy beside many of their compounds, so one that has been made can seem unstable, most of all where that element is among its competing phases.", "r²SCAN can give a metal moments that are too large, or that the real one lacks, and can choose the wrong order."], "values": {"sites": {"Ir": {"isomer_shift_mm_per_s": 0.96, "quadrupole_splitting_mm_per_s": 0.76, "Vzz_1e21_V_per_m2": 4.91, "asymmetry": 0.22, "Vzz_axis": "along b", "contact_hyperfine_field_T": null}}}, "structure": {"cell": {"a": 5.42, "b": 9.347, "c": 4.303}, "sites": [["Mo", "4c", 0, 0.1708, 0.25], ["Co", "4c", 0, 0.6652, 0.25], ["Ir", "8g", 0.2458, 0.4109, 0.25]], "relaxed_in": "r²SCAN", "starting_structure": "a calculated one from the Open Quantum Materials Database"}, "ground_state": {"method": "r²SCAN", "program": "dft", "energy_above_hull_meV_per_atom": 33, "magnetic_order": "antiferromagnetic"}, "notes_on_the_results": {"notes": ["The parameters are for atoms at rest. Velocities are for the γ ray of 73 keV. The splitting has the sign of eQVzz, for the ground level's tabulated quadrupole moment Q of +751 mb (Stone, IAEA, INDC(NDS)-0833, 2021).", "At Ir the calculation gives a contact hyperfine field of size 6.3 T.", "By Löwdin's projections in the DFT code, Ir's d orbitals hold 7.91 electrons, and dxy + dx²−y² − (dxz + dyz)/2 − dz² is −0.03, with z along the axis of Vzz. These counts move charge from anions to cations, so they compare only between sites with like neighbours, and to about 0.03 electron. A positive imbalance makes Vzz more positive, but uneven p orbitals, which aren't counted, often outweigh it.", "The isomer shift is against Ir metal, from the density at the nucleus by a straight line that is fitted to the measured shifts of 7 sites. So few sites make the known error itself unsure, and five of them are complex ions, which we calculated in salts of our own choice."]}, "run_times": {"this_property": ["r²SCAN single point with electric field gradients (16 atoms, 880 k-points, spin-polarised): 73 s on 16 vCPUs (Intel Xeon).", "r²SCAN single point with electric field gradients on a coarser k-mesh as a check (16 atoms, 392 k-points, spin-polarised): 44 s on 16 vCPUs (Intel Xeon).", "r²SCAN single point (16 atoms, 392 k-points, spin-polarised): 42 s on 16 vCPUs (AMD EPYC).", "Together these used 42 vCPU-minutes."]}}